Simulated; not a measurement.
{"formula": "V2O5", "space_group": "Pnma", "property": "band gap", "method": {"name": "HSE06, without phonons or spin–orbit coupling, but for the values that name the coupling", "program": "dft", "known_error": "In our tests on 25 oxides of early transition metals to which it gave 2 to 4 eV, HSE06 missed the measured gap, mostly an edge of absorption, by 0.4 eV on average, and was usually too wide."}, "notes": ["HSE06's band edges were sought on its k-mesh, at points where the ground state's bands lie at or near their edges, and where its own levels pointed to a narrower gap. So a place that symmetry doesn't fix is usually taken from those bands, and is only rough.", "Coordinates of k are in the reciprocal axes of the conventional cell."], "caution": "The crystal's structure or ground state is in some doubt; see the notes after the results.", "values": {"band_gap_eV": 3.56, "gap_type": "indirect", "valence_top_at": "near k = (0, 0.32, 0.45)", "conduction_bottom_at": "Γ", "least_direct_gap_eV": 3.73, "least_direct_gap_at": "Γ", "band_gap_with_spin_orbit_eV": 3.56}, "measured": ["Measured on V2O5 (Pmmn): band gap 2.4 eV.", "Measured on V2O5 (Pmmn): band gap 2.2 eV.", "Measured on V2O5 (orthorhombic layered (Pmmn)): optical gap 2.38 eV (optical reflectance).", "Measured on V2O5 (Pmmn): smallest direct gap 2.3 eV (powder, diffuse reflectance)."], "structure": {"cell": {"a": 9.897, "b": 3.555, "c": 9.849}, "sites": [["V", "4c", 0.0703, 0.25, 0.1064], ["V", "4c", 0.374, 0.25, 0.0168], ["O", "4c", 0.0711, 0.25, 0.5372], ["O", "4c", 0.2441, 0.25, 0.1437], ["O", "4c", 0.2882, 0.25, 0.8826], ["O", "4c", 0.4359, 0.25, 0.544], ["O", "4c", 0.4955, 0.25, 0.2523]], "relaxed_in": "r²SCAN+rVV10", "starting_structure": "a calculated one from the Materials Project"}, "ground_state": {"method": "r²SCAN+rVV10", "program": "dft", "energy_above_hull_meV_per_atom": 26, "band_gap_eV": 2.33, "magnetic_order": "none"}, "notes_on_the_results": {"notes": ["Spin–orbit coupling doesn't change the gap in r²SCAN on this structure, and so is taken not to change HSE06's.", "The remaining notes are on the crystal's structure and ground state.", "The crystal lies 26 meV per atom above another structure of this formula, one from our own calculations in space group P4/n."]}, "run_times": {"this_property": ["HSE06 single point with band energies (28 atoms, 32 k-points, bands at 2 k-points): 46 s on 16 vCPUs (AMD EPYC).", "r²SCAN single point (28 atoms, 32 k-points): 16 s on 4 vCPUs (AMD EPYC).", "r²SCAN single point (28 atoms, 108 k-points): 9 s on 16 vCPUs (AMD EPYC).", "r²SCAN single point with band energies, 3 runs (28 atoms, 32 k-points): from 8 s (bands at 30 k-points) to 13 s (bands at 67 k-points) on 16 vCPUs (AMD EPYC), summing to 29 s.", "r²SCAN+SOC single point with band energies (28 atoms, 32 k-points, with a search for the band edges over many further k-points): 27 s on 16 vCPUs (AMD EPYC).", "Together these used 31 vCPU-minutes.", "Of these, the runs added for a study of the band edges with spin–orbit coupling (methods run: r²SCAN, r²SCAN+SOC) used 18 vCPU-minutes.", "A calculation may also rest on runs that weren't added for it."]}}